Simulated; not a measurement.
{"series": "the Al 2p line of Al that is bonded to five O and one N at an interface, from that of the amorphous Al₂O₃ there, by the stack", "what_changes": "the stack, and the atom's own place and strain", "about": "These values are gathered from the members' own records, and the series may have further members that aren't given here. A pair of members is compared in the methods that have both. The methods disagree on it if two put it in opposite orders, each by more than any stated margin, and it's otherwise too close to tell if one is within that margin. Signs are counted likewise. A percentage is null where the mean size is within the margin. Agreement between methods doesn't show that they're right.", "quantities": [{"quantity": "its shift, in eV", "methods_and_checks": ["XPS binding energies by ΔSCF in VASP 6.6.1, with plane waves to 420 eV and PAW potentials, in the meta-GGA r²SCAN, the meta-GGA LAK and the GGA PBEsol, each self-consistent. A binding energy is the total energy with one core electron taken from one atom, less the ground state's, with the atoms held. The valence electrons relax about the hole. The hole is spherical and has no spin, and the other core electrons are frozen, so there are no multiplets, spin–orbit splittings, satellites or widths. The structures were relaxed beforehand in our DFT code's r²SCAN. The runs have the one k-point (¼, ¼, 0), 0.2 eV of Gaussian smearing and no spin. The electron goes to the Fermi level, so the cell stays neutral. The hole's periodic images are removed by this study's own model of a Gaussian charge between grounded plates, with the oxide's calculated optical permittivity. The metal's electrons screen the hole, partly on its own atom, whose gain is counted in the bands within about 1 eV of the Fermi level. Holes are made only in the metal and within about 5.5 Å of it, since in so small a cell a further one and its images can pull the oxide's conduction band down to the Fermi level. Each binding energy is calculated as a difference from the same line in a gas, and put on an absolute scale by the measured Al 2p at 79.33 eV in Al(C₅H₇O₂)₃ (as given in Schaaf, Lawrence Berkeley Laboratory preprint LBL-4176, 1975, on an old scale that is probably about 0.2 eV low). A shift uses no measured value. Against measurements, this study's HSE06 values (r²SCAN's at metals) were off on average by 0.32 eV (28.4%) in 55 shifts of atoms at interfaces or defects (with the right sign in 50 of the 51 of 0.3 eV or more), 0.33 eV (12.1%) in 16 shifts between layers (with the right sign in 16 of the 16 of 0.3 eV or more) and 0.42 eV (42% of a typical shift of 1 eV) in 38 lines counted from another element's or from a metal's Fermi level. Our marks are 25% with nine right signs in ten for each of the first two groups, and 0.5 eV for the third. By those, the first misses. Without GeO₂'s values, whose miss led us to change Ge's PAW file, the first group was 0.29 eV (26.6%) off, and the first misses. 49 more measured values have no calculated one. A measured peak's assignment to a bonding is itself often inferred, and some were measured on another shell, as Ga's and Ge's 3d. As a test of the frozen core, HSE06's shifts between gas molecules were set against all-electron ΔSCF in PySCF: Al 2p was, on average over 2 shifts, 0.15 eV (12%) off. Each value is one atom's, in one small model, and atoms of one bonding differ by a few tenths of an eV in a glass. The core is frozen but for the hole."], "members": [{"member": "Al137 in a stack of amorphous Al₂O₃ between TiN(001) electrodes with 5.2 more O per nm², 2.0 Å into the amorphous Al₂O₃ from the electrode's outer plane at interface 2", "note": "At a gate the oxide's mean line has the screening of up to three holes, which the metal screens unevenly, so it's uncertain by a few tenths of an eV.", "r²SCAN": -0.01, "LAK": 0.04, "PBEsol": -0.09}, {"member": "Al195 in a stack of amorphous Al₂O₃ between TiN(001) electrodes, 2.3 Å into the amorphous Al₂O₃ from the electrode's outer plane at interface 1", "note": "In r²SCAN this glass's bands lie about 0.6 eV lower in its middle than near its faces, which a charged defect feels. At a gate the oxide's mean line has the screening of up to three holes, which the metal screens unevenly, so it's uncertain by a few tenths of an eV.", "r²SCAN": 0.03, "LAK": 0.06, "PBEsol": 0.03}, {"member": "Al200 in a stack of amorphous Al₂O₃ between TaN(001) electrodes with 4.8 more O per nm², 2.1 Å into the amorphous Al₂O₃ from the electrode's outer plane at interface 1", "note": "In r²SCAN this glass's bands lie about 0.4 eV higher in its middle than near its faces, which a charged defect feels. At a gate the oxide's mean line has the screening of up to three holes, which the metal screens unevenly, so it's uncertain by a few tenths of an eV.", "r²SCAN": -0.35, "LAK": -0.33, "PBEsol": -0.39}, {"member": "Al246 in a stack of amorphous Al₂O₃ between TiN(001) electrodes, 2.1 Å into the amorphous Al₂O₃ from the electrode's outer plane at interface 2", "note": "In r²SCAN this glass's bands lie about 0.6 eV lower in its middle than near its faces, which a charged defect feels. At a gate the oxide's mean line has the screening of up to three holes, which the metal screens unevenly, so it's uncertain by a few tenths of an eV.", "r²SCAN": -0.99, "LAK": -0.98, "PBEsol": -0.91}, {"member": "Al249 in a stack of amorphous Al₂O₃ between TaN(001) electrodes, 1.9 Å into the amorphous Al₂O₃ from the electrode's outer plane at interface 1", "note": "At a gate the oxide's mean line has the screening of up to three holes, which the metal screens unevenly, so it's uncertain by a few tenths of an eV.", "PBEsol": -0.8}]}]}